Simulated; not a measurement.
{"formula": "Nb3GeB", "space_group": "Cmcm", "property": "plasma frequency and Fermi velocity", "method": {"name": "r²SCAN", "program": "The DFT code and BoltzTraP2 26.3.1", "known_error": "In our tests on 28 metals, its plasma frequencies missed the measured ones by 13% in the median and were mostly too high, most of all in the magnets Fe and FeSn, at 1.7 and 2.6 times the measured."}, "notes": ["BoltzTraP2 interpolated the bands from 1572 irreducible k-points. The sums over the Fermi surface are at 300 K, without spin–orbit coupling. The plasma frequency is Drude's, unscreened. All electrons are taken to have one mean free path λ, which isn't calculated. Correlations that make electrons heavier are left out."], "values": {"plasma_frequency_eV": 2.88, "rms_fermi_velocity_1e5_m_per_s": 3.95, "resistivity_times_mean_free_path_1e-16_ohm_m2": 25.0, "lowest_plasma_frequency_eV": 2.74, "highest_plasma_frequency_eV": 2.98, "resistivity_times_mean_free_path_along_best_axis_1e-16_ohm_m2": 23.8, "resistivity_times_mean_free_path_along_worst_axis_1e-16_ohm_m2": 26.6}, "structure": {"cell": {"a": 3.423, "b": 10.44, "c": 8.54}, "sites": [["Nb", "4c", 0, 0.053, 0.25], ["Nb", "8f", 0, 0.3628, 0.0567], ["Ge", "4c", 0, 0.7456, 0.25], ["B", "4a", 0, 0, 0]], "relaxed_in": "r²SCAN", "starting_structure": "a calculated one from the Open Quantum Materials Database"}, "ground_state": {"method": "r²SCAN", "program": "dft", "energy_above_hull_meV_per_atom": 77, "magnetic_order": "none"}, "notes_on_the_results": {"notes": ["The plasma frequency is 2.98 eV along a, 2.93 along b and 2.74 along c, with a root mean square of 2.88. On their own k-mesh, these sums have 0.31 states per eV and atom at the Fermi level.", "The resistivity times λ is 23.8 × 10⁻¹⁶ Ω m² along a, 24.7 along b and 26.6 along c, with a harmonic mean of 25.0."]}, "run_times": {"this_property": ["r²SCAN single point with band energies, 7 runs (10 atoms, 288 k-points): from 8 s (bands at 114 k-points) to 21 s (bands at 1,572 k-points) on 16 vCPUs (AMD EPYC), summing to 1.7 min.", "BoltzTraP2, band interpolation and Boltzmann transport, 4 runs (10 atoms, 6 bands): from 4 s (114 irreducible k-points) to 15 s (1,572 irreducible k-points) on 4 vCPUs (AMD EPYC), summing to 28 s.", "Together these used 29 vCPU-minutes."]}}